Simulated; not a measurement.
{"property": "capture of carriers at a defect's level", "host": "4H-SiC", "formula": "SiC", "space_group": "P6_3mc", "defect": "F on a site of C next to Ge on a site of Si", "symbol": "F_C–Ge_Si", "level": "(+3/+2)", "lies_on": "the hexagonal site of Si and the quasi-cubic site of C", "series": ["Capture at the levels of F_C–Ge_Si in 4H-SiC", "Capture at the (+3/+2) level of F_C in 4H-SiC, alone and with a neighbouring defect", "Capture at the (+3/+2) level of Ge_Si in 4H-SiC, alone and with a neighbouring defect"], "method": "Every value is calculated by DFT, and not measured, in our plane-wave PAW DFT code. Each is under its method's name: the screened hybrid HSE06; DD-r²SCAN, which is r²SCAN with a share of 1/ε∞ = 0.151 of unscreened exact exchange; the middle-range hybrid HISS; or plain r²SCAN, whose gap is too narrow. The cell has 160 sites, on r²SCAN's lattice, with a shifted 2×2×2 k-mesh and smooth cutoffs centred on 510 eV (HSE06 and HISS) and 570 eV (DD-r²SCAN and r²SCAN). Each charge's start came from a search of many sites, shapes and spins in r²SCAN and HSE06, on an earlier build. HSE06 relaxed those starts. To find two states that a downhill path joins, one charge's structure is then given the other charge and relaxed. Each method relaxed both states at those spins, and followed each along the line through the minima, with closed shells kept unpolarised. Lower electronic states were searched for at both minima's structures, and not at the other points. The points take a looser SCF tolerance than the default, which moved a test's energy by under 0.2 meV. Where the carrier leaves its orbital on the defect, the difference of the two curves is extended as a straight line. Levels have Kumagai and Oba's correction (Phys. Rev. B 89, 195205), and count from that method's own band edges. The ions beyond the cell are added, as a second vibration that a point charge displaces, to the relaxation energies, Huang–Rhys factors, light, barriers and cross-sections. Cross-sections follow Alkauskas, Yan and Van de Walle (Phys. Rev. B 90, 075202), on each method's anharmonic curves. All take HSE06's electron–phonon coupling with the bands within 26 meV of the edge, uncorrected for the cell's charge, and a point charge's Sommerfeld factor at HSE06's harmonic mean mass. That analysis is by our own code. There is no spin–orbit coupling, dispersion term, vibrational entropy or narrowing of the gap by vibrations.", "lab_check": {"result": "This kind missed most of the marks that were set before it was compared with measurements. Only its levels passed. The figures are HSE06's, mostly for Si, Ge and GaN, and no gate oxide or silicon nitride was checked.", "levels": "Passed in HSE06 and DD-r²SCAN, and missed in the other two. 55 of 57 were found, and missed by 0.13 eV on average (10% of the gap), and by up to 0.67. DD-r²SCAN's missed by 0.13, HISS's by 0.18 and r²SCAN's by 0.28. Differences within a host missed by 0.14 eV, which is 90% of their mean size, though those over 0.2 eV had the right sign in 93% of pairs. The only three in oxides (Ga₂O₃ and ZnO) were all about 0.4 eV too shallow (34 to 71% of their depth). HSE06's gaps of GaN and AlN are 8% too narrow, and the other hybrids' 5 to 16% too wide. Oxides' gaps may be further off.", "relaxation_energies": "Missed. 20 were too large by 0.17 eV on average (53% of the measured mean), as an offset and not a factor, and the other hybrids' were larger still. In GaN about 0.07 eV of that comes from how the measured ones are defined. Changes within a host were good to 28%, and those over 0.1 eV had the right sign in 96% of pairs. Ten phonon energies were 37% too low, largely as they leave out the ions beyond the cell.", "light": "Missed. All 16 energies were too low, by 0.45 eV on average (17%; DD-r²SCAN's missed by 12% and HISS's by 11%) and by up to 1.3 in ZnO, though changes over 0.2 eV within a host all had the right sign. Ten widths in GaN were within 11% on average, but their order was unreliable.", "cross_sections": "Missed badly. 30 of 44 got a value. The 16 that release under three times their relaxation energy were off by a median factor of 10, and by up to 10⁵. The other 14 were off by a median factor of about 6,000, and by up to 10¹⁰ or more, nearly all too low, as were all 7 at attractive centres.", "barriers": "Missed. The cross-sections' own had a value for only 11, which missed by 0.02 eV on average, or as much as their size. Of the 16 classical barriers on the curves, 8 were under 0.1 eV, and the rest were 0.12 to 2.3 eV. So a high barrier or a small cross-section here doesn't show that the real capture is slow."}, "known_error": "A random sample, of 69 levels of 25 defects, was repeated in HSE06 in a cell about twice as large, at one k-point. In gaps over 2 eV the levels moved by 0.3% of the gap on average, the relaxation energies by 1.5% of their mean and the barriers by 5% of theirs. In narrower gaps those were 1.3%, 7% and 27%, the last mostly in a few cases. Cross-sections typically moved under twofold, but at worst by over 10⁵ (in Ge). By the later, fuller set of those repeats, about one in nine distances between the minima, and one in seven Huang–Rhys factors, moved by 10% or more. Searching 26 crossings in all coordinates changed their barriers by about 20% of their mean, and lowered 5 by over 0.1 eV. In a small cell, VASP's HSE06 repeated 172 sums of the two relaxation energies to 0.3% of their mean in the wider gaps, and to 0.5% in the narrower. In one more it ended in another electronic state, and was 55% higher. A barrier that rests on an extended curve is rough. Searching 61 defects again, with three times the random moves, found a lower state at 7 of their 183 stable charges (4%).", "definitions": "Q is the mass-weighted distance along the straight line from the higher charge's minimum (x = 0) to the lower's (x = 1). A charge's relaxation energy is its energy at the other's structure above its own minimum. Its phonon energy is from the cell's curvature along Q about that minimum, and its Huang–Rhys factor counts the phonons in its relaxation. A barrier on the curves is the least classical energy at which the two states meet, with the carrier at its band's edge. Tunnelling or a crossing off the line can make a real activation energy far lower, and a repulsive centre's field adds to it. Marcus's is (released − λ)²/4λ, for the mean relaxation energy λ, where the two are within twofold. A capture is inverted if it releases more than the final charge's relaxation energy. Light's energies are vertical ones, between the level and that band's edge. They're given where they lie in the gap and both charges keep the carrier on the defect, and don't show that it glows. A width is at half height, for a Gaussian. It takes one vibration along the line for all those in the cell, and so is narrower than they would give wherever soft and stiff ones both take part. A cross-section is for direct capture by many phonons alone, into one final structure, and is the coefficient over √(3kT/m), with the density-of-states mass. It leaves out capture through excited or hydrogen-like states, other vibrations, Auger capture and light, so a real one can be far larger. The carrier is taken to be in its band, though many oxides trap holes by themselves. A host's atom between the sites, with an empty site beside it, has sometimes just swung aside by about 1 Å, with its bonds whole. A small v is a vacancy.", "notes_with_values_in_HSE06_unless_they_name_another_method": ["Some of these results are doubtful; see the notes after them."], "band_gap_eV": {"HSE06": 3.14, "DD-r²SCAN": 3.5, "HISS": 3.68, "r²SCAN": 2.61}, "level_above_valence_band_eV": {"HSE06": 1.05, "DD-r²SCAN": 1.15, "HISS": 1.42, "r²SCAN": 0.6}, "distance_between_the_minima_u½Å": {"HSE06": 2.7, "DD-r²SCAN": 2.91, "HISS": 2.83, "r²SCAN": 2.76}, "longest_move_of_an_atom_Å": {"HSE06": 0.47, "DD-r²SCAN": 0.5, "HISS": 0.49, "r²SCAN": 0.48}, "part_of_each_relaxation_energy_from_ions_beyond_the_cell_eV": 0.09, "states": [{"charge": 3, "net_spin_μB": 0, "structure_in_HSE06": "One F lies on a 4-fold site of C, with 2 Si at 1.83 to 2.22 Å and 1 Ge at 2.35 Å. One Ge lies 0.32 Å from a 4-fold site of Si, with 3 C at 1.88 to 1.89 Å and 1 F at 2.35 Å. Those two atoms are 2.35 Å apart.", "relaxation_energy_eV": {"HSE06": 0.72, "DD-r²SCAN": 0.82, "HISS": 0.85, "r²SCAN": 0.72}, "phonon_energy_meV": {"HSE06": 29, "DD-r²SCAN": 29, "HISS": 30, "r²SCAN": 29}, "Huang_Rhys_factor": {"HSE06": 23.0, "DD-r²SCAN": 26.0, "HISS": 26.0, "r²SCAN": 23.0}}, {"charge": 2, "net_spin_μB": 1, "structure_in_HSE06": "One F lies 0.54 Å from a 4-fold site of C, with 2 Si at 1.84 to 1.92 Å. One Ge lies on a 4-fold site of Si, with 3 C at 1.91 to 1.93 Å. Those two atoms are 2.52 Å apart.", "relaxation_energy_eV": {"HSE06": 0.42, "DD-r²SCAN": 0.5, "HISS": 0.49, "r²SCAN": 0.43}, "phonon_energy_meV": {"HSE06": 28, "DD-r²SCAN": 32, "HISS": 30, "r²SCAN": 30}, "Huang_Rhys_factor": {"HSE06": 12.0, "DD-r²SCAN": 14.0, "HISS": 14.0, "r²SCAN": 12.0}}], "electron_capture": {"reaction": "F_C–Ge_Si(+3) + e⁻ → F_C–Ge_Si(+2)", "centre": "attractive", "energy_released_eV": {"HSE06": 2.09, "DD-r²SCAN": 2.35, "HISS": 2.26, "r²SCAN": 2.01}, "barrier_on_the_curves_eV": {"HSE06": "not found, as the level stops moving", "DD-r²SCAN": "not found, as the level stops moving", "HISS": "not found, as the level stops moving", "r²SCAN": "not found, as the level stops moving"}, "Marcus's_barrier_eV": {"HSE06": 1.02, "DD-r²SCAN": 1.08, "HISS": 0.95, "r²SCAN": 0.9}, "emitted_light_eV": {"HSE06": 1.68, "DD-r²SCAN": 1.85, "HISS": 1.77, "r²SCAN": 1.58}, "its_width_at_0_K_eV": {"HSE06": 0.28, "DD-r²SCAN": 0.28, "HISS": 0.29, "r²SCAN": 0.28}, "absorbed_light_that_frees_the_carrier_eV": {"HSE06": 2.81, "DD-r²SCAN": 3.18, "HISS": 3.11}, "no_cross_section": "The curves give none."}, "hole_capture": {"reaction": "F_C–Ge_Si(+2) + h⁺ → F_C–Ge_Si(+3)", "centre": "repulsive", "energy_released_eV": {"HSE06": 1.05, "DD-r²SCAN": 1.15, "HISS": 1.42, "r²SCAN": 0.6}, "barrier_on_the_curves_eV": {"HSE06": 0.04, "DD-r²SCAN": 0.05, "r²SCAN": 0.01}, "Marcus's_barrier_eV": {"HSE06": 0.1, "DD-r²SCAN": 0.09, "HISS": 0.21, "r²SCAN": 0.0}, "emitted_light_eV": {"HSE06": 0.33, "DD-r²SCAN": 0.33, "HISS": 0.57}, "its_width_at_0_K_eV": {"HISS": 0.41}, "absorbed_light_that_frees_the_carrier_eV": {"HSE06": 1.46, "DD-r²SCAN": 1.65, "HISS": 1.91, "r²SCAN": 1.03}, "doubts_on_the_cross_section": "A point charge overstates the repulsion of so heavy or weakly screened a carrier.", "direct_multiphonon_cross_section_at_300_K_cm²": {"HSE06": 1.3e-20, "DD-r²SCAN": 1.4e-20, "HISS": 1.8e-21, "r²SCAN": 3.6e-20}, "its_range_among_the_hybrids_in_decades": 0.9, "in_HSE06": {"coupling_eV_per_u½Å": 0.009, "coupling_taken_at": "F_C–Ge_Si(+3)", "Sommerfeld_factor_at_300_K": 2.2e-05, "coefficient_at_300_K_cm³_per_s": 1.2e-13, "cross_section_cm²": {"150 K": 3.9e-22, "450 K": 6.8e-20}, "its_activation_energy_near_300_K_eV": 0.12}}, "agreement_between_methods": {"the_level_lies": {"in the gap's lower half": "HSE06, DD-r²SCAN, HISS and r²SCAN"}, "the_electron's_capture_is": {"inverted": "HSE06, DD-r²SCAN, HISS and r²SCAN"}, "the_hole's_capture_is": {"inverted": "HSE06, DD-r²SCAN and HISS", "not inverted": "r²SCAN"}, "range_of_λ_among_the_hybrids_as_percent_of_its_mean": 16}, "atoms_in_HSE06": {"orbital_that_takes_the_carrier": "By Löwdin's projections at x = 0.5 and one k-point, which can make like atoms differ, it has 33% on Ge1 (mostly p), 16% on Si2 (mostly p) and 6% on Si3 (mostly p), and 6% on the half of the atoms that is furthest from the defect.", "bonds_and_near_distances_that_change_most_Å_from_+3_to_+2": ["Si3–F1 2.512 → 1.920", "C1–Ge1 1.881 → 1.932", "Si4–C2 1.932 → 1.887", "C2–Ge1 1.883 → 1.912", "C4–Si5 1.941 → 1.914", "Si3–C5 1.807 → 1.834"], "columns": "atom | place at x = 0, in Å from the defect's middle | move to x = 1, in Å | moments at x = 0 and 1, in μB | Bader charges likewise", "nearest_atoms": ["F1 | -1.02 -0.50 -0.31 | -0.20 0.08 -0.41 | 0.00 0.08 | -0.92 -0.99", "Ge1 | 1.02 0.50 0.31 | -0.08 -0.10 -0.01 | 0.00 0.29 | 1.59 1.30", "Si1 | -2.48 0.43 0.27 | -0.04 0.03 -0.04 | 0.00 0.03 | 2.93 2.90", "C1 | 0.75 2.19 -0.46 | 0.01 -0.02 0.01 | 0.00 0.02 | -2.46 -2.50", "C2 | 2.35 -0.59 -0.46 | 0.05 0.00 0.01 | 0.00 0.04 | -2.45 -2.50", "C3 | 0.76 0.35 2.18 | 0.02 0.00 0.03 | 0.00 0.04 | -2.46 -2.50", "Si2 | -0.79 -2.62 0.32 | 0.05 0.03 0.01 | 0.00 0.13 | 2.82 2.64", "Si3 | -0.78 -0.54 -2.81 | -0.04 0.02 0.21 | 0.00 0.03 | 2.82 2.90", "Si4 | 3.89 0.35 0.21 | 0.00 -0.01 0.00 | 0.00 0.02 | 2.84 2.86", "C4 | 0.76 -3.19 -0.43 | 0.03 -0.02 0.00 | 0.00 0.02 | -2.84 -2.86", "C5 | 0.78 -1.44 -2.95 | -0.03 0.02 0.03 | 0.00 0.01 | -2.86 -2.85", "Si5 | 0.77 -5.02 0.21 | 0.01 0.01 0.00 | 0.00 0.01 | 2.84 2.85"]}, "curves_in_HSE06": {"columns": "x | Q in u½Å | the cell's energy in eV above its own minimum, of F_C–Ge_Si(+3) | of F_C–Ge_Si(+2). Brackets mark a point that the curve leaves out, as one charge's electrons are changing their state there or before it, and a dash one that wasn't obtained.", "points": ["-1.70 | -4.58 | 2.617 | 3.335", "-1.27 | -3.45 | 1.415 | 2.120", "-0.86 | -2.33 | 0.619 | 1.265", "-0.45 | -1.22 | 0.161 | 0.696", "0.00 | 0.00 | 0.000 | 0.326", "0.25 | 0.68 | 0.044 | 0.200", "0.50 | 1.35 | 0.167 | 0.105", "0.75 | 2.03 | 0.362 | 0.033", "1.00 | 2.70 | 0.632 | 0.000", "1.55 | 4.19 | 1.793 | 0.453", "1.61 | 4.36 | 2.023 | 0.609", "1.82 | 4.92 | 3.113 | 1.462", "1.99 | 5.38 | 4.503 | 2.688"]}, "host_crystal": {"primitive_cell_Å": ["3.0779 0.0000 0.0000", "-1.5390 2.6655 0.0000", "0.0000 0.0000 10.0772"], "supercell_matrix": [[0, 4, 0], [2, -1, -1], [-5, -2, 0]], "nearest_image_Å": 12.3, "means_over_directions_in_r²SCAN": {"optical_permittivity": 6.64, "static_permittivity": 10.0, "mean_longitudinal_optical_phonon_meV": 121}, "masses_of_one_band_and_valley_in_HSE06": {"electron": {"density_of_states": 0.35, "harmonic_mean": 0.34}, "hole": {"density_of_states": 1.6, "harmonic_mean": 0.68}}}, "notes_on_the_results": {"notes_with_values_in_HSE06_unless_they_name_another_method": ["F_C–Ge_Si(+2) is never the lowest charge (a negative U), by at least 0.11 eV: +3 and +1 are equal at 0.94 eV from the valence band's edge.", "In HSE06, DD-r²SCAN, HISS and r²SCAN the level stops moving along the line before it reaches the conduction band. An excited state, which an extended curve may follow, or other motions could still take it there, so this doesn't show that electrons are captured slowly."]}, "run_times": ["HSE06 relaxation and search for lower electronic states in our DFT code, 3 runs (160 atoms): 25 to 31 s each on one H100.", "HSE06 in our DFT code: both charges' relaxations, the points of both curves, and the searches for lower electronic states (160 atoms): 211 s on one H100.", "HSE06 relaxation of the perfect supercell, and band edges in the primitive cell, in our DFT code (160 atoms): 17 s on one H200.", "HSE06 electron–phonon couplings with the band edges in our DFT code (160 atoms): 153 s on one H100.", "DD-r²SCAN in our DFT code: both charges' relaxations, the points of both curves, and the searches for lower electronic states (160 atoms): 324 s on one H100.", "DD-r²SCAN relaxation of the perfect supercell, and band edges in the primitive cell, in our DFT code (160 atoms): 17 s on one H200.", "HISS in our DFT code: both charges' relaxations, the points of both curves, and the searches for lower electronic states (160 atoms): 289 s on one H100.", "HISS relaxation of the perfect supercell, and band edges in the primitive cell, in our DFT code (160 atoms): 24 s on one H200.", "r²SCAN in our DFT code: both charges' relaxations, the points of both curves, and the searches for lower electronic states (160 atoms): 1,518 s on 32 vCPUs (Intel Xeon 6975P-C).", "r²SCAN relaxation of the perfect supercell, and band edges in the primitive cell, in our DFT code (160 atoms): 28 s on 32 vCPUs (AMD EPYC)."]}